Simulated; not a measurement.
{"formula": "MgCdSe2", "space_group": "P3m1", "property": "large polarons", "method": {"name": "r²SCAN+rVV10, by Fröhlich's model and Feynman's solution of it, from the band masses, the Born charges and the vibrations at Γ, with the response to a field in r²SCAN", "program": "dft", "known_error": "In our tests on six simple semiconductors and halides, the electrons' coupling lay within 20% of the value that follows from measurements in five (listed by Devreese, arXiv:cond-mat/0004497) and was half of it in CuCl (whose measured phonon we took from memory), and holes, edges of d or f bands and compounds of Pb, Bi or Po weren't tested."}, "notes": ["Spin–orbit coupling is left out. Where an edge is made of the levels of Se, other than s levels, it can change that carrier's mass severalfold, and the other values change with the mass.", "Masses are in electron masses, at the polar phonons' energy from each band edge, and α is the Fröhlich coupling. The model leaves out short-range forces, which can trap a carrier whatever its α.", "The remaining notes are on the crystal's structure and ground state.", "The gap in r²SCAN+rVV10 is typically 20 to 30% too narrow, by our tests."], "structure": {"cell": {"a": 4.262, "c": 6.922}, "sites": [["Mg", "1a", 0, 0, 0], ["Cd", "1b", "1/3", "2/3", 0.4932], ["Se", "1a", 0, 0, 0.6285], ["Se", "1b", "1/3", "2/3", 0.1111]], "relaxed_in": "r²SCAN+rVV10", "starting_structure": "a calculated one from the Open Quantum Materials Database"}, "values": {"electron_frohlich_coupling": 0.572, "electron_polaron_binding_meV": 18, "electron_polaron_mass_m_e": 0.17, "hole_frohlich_coupling": 1.37, "hole_polaron_binding_meV": 44, "hole_polaron_mass_m_e": 1.4, "mean_longitudinal_polar_phonon_meV": 31}, "ground_state": {"method": "r²SCAN+rVV10", "program": "dft", "energy_above_hull_meV_per_atom": 13, "magnetic_order": "none"}, "notes_on_the_results": {"notes": ["ε∞ is 5.16 and ε₀ is 7.96, and 1/ε∞ − 1/ε₀, as a mean over directions, is 0.0681. The longitudinal polar modes that screen most lie between 23 and 39 meV.", "Electrons, at Γ: the conductivity mass is 0.16, and α uses ⟨√m⟩² = 0.16. Summed over the polar modes, α is 0.57, and with a mean phonon of 31 meV the length √(ħ/2mω) is 27.7 Å. The polaron is bound by 18.1 meV, and its mass is 0.17.", "Holes, at Γ: the conductivity mass is 1.0, and α uses ⟨√m⟩² = 0.90, over 2 bands. Summed over the polar modes, α is 1.37, and with a mean phonon of 32 meV the length √(ħ/2mω) is 11.6 Å. The polaron is bound by 44.0 meV, and its mass is 1.4. With the band's anisotropy, the coupling is taken to add to the polaron's mass as α = 1.65 would in a round band. By direction and band, the masses run from about 0.17 to 3.2 or more, so one mass stands for them only roughly."]}, "run_times": {"this_property": ["r²SCAN+rVV10 finite-difference Γ-point phonons with their ground state (4 atoms, 196 k-points): 18 s on 16 vCPUs (AMD EPYC).", "r²SCAN DFPT permittivity and Born charges with their ground state (4 atoms, 196 k-points, further k-points of its own for the field's response): 46 s on 4 vCPUs (AMD EPYC).", "r²SCAN+rVV10 single point with band energies (4 atoms, 108 k-points, bands at 56 k-points): 6 s on 4 vCPUs (AMD EPYC).", "Together these used 8.3 vCPU-minutes."]}}